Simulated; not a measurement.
{"formula": "TlBa2AcF8", "space_group": "I-4m2", "property": "band gap", "method": {"name": "HSE06, without phonons or spin–orbit coupling, but for the values that name the coupling", "program": "dft", "known_error": "In our tests on ten halides of Tl or Pb, HSE06 without spin–orbit coupling missed the measured gap by 0.3 eV on average, either way."}, "notes": ["HSE06's band edges were sought on its k-mesh, at points where the ground state's bands lie at or near their edges, and where its own levels pointed to a narrower gap. So a place that symmetry doesn't fix is usually taken from those bands, and is only rough.", "The change that spin–orbit coupling makes to the gap is from HSE06 made self-consistent with it.", "In our tests on five halides of Tl or Pb, HSE06's gap with the coupling was 0.4 to 1.0 eV narrower than the measured one.", "Coordinates of k are in the reciprocal axes of the conventional cell."], "structure": {"cell": {"a": 6.158, "c": 12.453}, "sites": [["Tl", "2a", 0, 0, 0], ["Ba", "2b", 0, 0, 0.5], ["Ba", "2c", 0, 0.5, 0.25], ["Ac", "2d", 0, 0.5, 0.75], ["F", "16j", 0.2293, 0.2504, 0.6351]], "relaxed_in": "r²SCAN", "starting_structure": "a calculated one from the Alexandria database"}, "values": {"band_gap_eV": 6.29, "gap_type": "indirect", "valence_top_at": "zone-boundary point k = (0.5, 0.5, 0.5)", "conduction_bottom_at": "near k = (0.46, 0, 0.09)", "least_direct_gap_eV": 6.45, "least_direct_gap_at": "zone-boundary point k = (0.5, 0, 0.5)", "band_gap_with_spin_orbit_eV": 6.07, "least_direct_gap_with_spin_orbit_eV": 6.18}, "ground_state": {"method": "r²SCAN", "program": "dft", "energy_above_hull_meV_per_atom": 26, "band_gap_eV": 5.45, "band_gap_with_spin_orbit_eV": 5.22, "magnetic_order": "none"}, "run_times": {"this_property": ["HSE06 single point with band energies, 2 runs (12 atoms): 21 s (16 k-points, bands at 4 k-points) and 31 s (3×3×3 k-mesh, bands at 7 k-points) on 16 vCPUs (Intel Xeon).", "HSE06+SOC single point with band energies (12 atoms, 16 k-points, bands at 4 k-points): 3.7 min on 32 vCPUs (Intel Xeon).", "Together these used 2.2 vCPU-hours."]}}